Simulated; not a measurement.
{"formula": "La3InAl8", "space_group": "R3m", "property": "relaxed structure and formation energy", "method": {"name": "r²SCAN", "program": "dft", "known_error": "On alloys and other crystals with few anions or none in our tests, it missed measured formation enthalpies by 0.05 eV per atom and volumes by 1.5% on average. Its competing phases and elements may have used any of our builds. Put on one zero, their energies agreed within 0.13 meV per atom in nine of ten, but about one magnetic run in fifty ended in another state."}, "notes": ["A learned potential took the relaxation's first steps, and DFT finished it. No distortion of lower symmetry was looked for, except any that an order of spins or orbitals brings, so the crystal may be unstable against one.", "The hull is built from a list of measured and predicted phases of these elements, in the same method. Most of those were relaxed by a learned potential and then loosely by DFT, which in a few left the potential's cell as it was.", "The states at the Fermi level are averaged over about 0.1 eV.", "A label such as La1 counts that element's sites, in the structure's order.", "The formation energy is relative to double hcp La, tetragonal In and fcc Al.", "Our list of phases has no other structure of this formula, so none was compared."], "values": {"formation_energy_eV_per_atom": -0.38, "energy_above_hull_meV_per_atom": 113, "cohesive_energy_eV_per_atom": 3.96, "band_gap_eV": 0.0, "states_at_fermi_level_per_eV_per_atom": 0.63, "unenhanced_sommerfeld_coefficient_mJ_per_K2_per_mol_of_atoms": 1.49, "density_g_per_cm3": 4.73, "volume_Å3_per_atom": 21.86, "magnetic_order": "none", "dimensions_of_bonding": 3, "is_polar": true, "nearest_neighbours_Å": {"Al–Al": 2.81, "La–Al": 3.27, "In–Al": 3.31}, "neighbours": {"La1": "12 Al (3 at 3.27, 3 at 3.34 and 6 at 3.37 Å), 3 In at 3.47 Å and 1 La at 3.57 Å", "La2": "12 Al (3 at 3.30, 3 at 3.35 and 6 at 3.37 Å) and 4 La (3 at 3.52 and 1 at 3.57 Å)", "La3": "12 Al (6 at 3.30, 3 at 3.37 and 3 at 3.43 Å), 1 In at 3.39 Å and 3 La at 3.52 Å", "In": "12 Al (3 at 3.31 and 9 at 3.35 Å) and 4 La (1 at 3.39 and 3 at 3.47 Å)", "Al1": "6 Al (3 at 2.81 and 3 at 2.84 Å), 3 La at 3.34 Å and 3 In at 3.35 Å [icosahedron]", "Al2": "6 Al (3 at 2.85 and 3 at 2.88 Å) and 6 La (3 at 3.35 and 3 at 3.37 Å) [icosahedron]", "Al3": "6 Al at 2.84 to 2.88 Å, 1 In at 3.31 Å and 5 La (4 at 3.37 and 1 at 3.43 Å) [icosahedron]", "Al4": "6 Al at 2.81 to 2.89 Å, 4 La (1 at 3.27 and 3 at 3.30 Å) and 2 In at 3.35 Å [icosahedron]"}, "lowest_mixture_of_other_formulas": [{"formula": "LaAl3", "space_group": "P6_3/mmc", "share_of_atoms": 0.889, "formation_energy_eV_per_atom": -0.481, "structure_is_from": "the Materials Project"}, {"formula": "LaIn3", "space_group": "P6_3/mmc", "share_of_atoms": 0.111, "formation_energy_eV_per_atom": -0.598, "structure_is_by_analogy": true}], "energy_above_that_mixture_meV_per_atom": 113}, "structure": {"cell": {"a": 5.718, "c": 27.793}, "sites": [["La", "3a", 0, 0, 0], ["La", "3a", 0, 0, 0.1286], ["La", "3a", 0, 0, 0.506], ["In", "3a", 0, 0, 0.6281], ["Al", "3a", 0, 0, 0.3142], ["Al", "3a", 0, 0, 0.8158], ["Al", "9b", 0.1659, 0.8341, 0.3977], ["Al", "9b", 0.1687, 0.8313, 0.8987]], "relaxed_in": "r²SCAN", "before_relaxation": {"source": "a calculated one from the Alexandria database", "space_group": "R3m", "cell": {"a": 5.732, "c": 27.907}, "sites": [["La", "3a", 0, 0, 0], ["La", "3a", 0, 0, 0.1299], ["La", "3a", 0, 0, 0.5078], ["In", "3a", 0, 0, 0.629], ["Al", "3a", 0, 0, 0.315], ["Al", "3a", 0, 0, 0.817], ["Al", "9b", 0.1657, 0.8343, 0.3994], ["Al", "9b", 0.1688, 0.8312, 0.899]]}}, "notes_on_the_results": {"notes": ["No lower state came from starting with parallel or opposed spins."]}, "run_times": {"relaxation_and_ground_state": ["The learned potential PET-MAD, first guess at the structure, which DFT may not use (12 atoms): 14 s on 4 vCPUs (Intel Xeon).", "r²SCAN single point, 9 runs (12 atoms): from 4 s (108 k-points, light settings) to 10 s (392 k-points) on 4 vCPUs (AMD EPYC), summing to 62 s.", "r²SCAN single point, 2 runs (24 atoms, 98 k-points, spin-polarised, light settings): 8 s each on 16 vCPUs (AMD EPYC).", "r²SCAN relaxation (12 atoms, 196 k-points, 6 steps): 15 s on 16 vCPUs (Intel Xeon).", "r²SCAN single point with band energies (12 atoms, 196 k-points, bands at 98 k-points): 16 s on 16 vCPUs (Intel Xeon).", "Together these used 18 vCPU-minutes."]}}